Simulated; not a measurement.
{"material": "P2₁/m Pt₆Si₅(001) on P-3m1 TiTe₂(0001)", "family": "joints between two conductors", "design": {"substrate": "TiTe2", "film": "Pt6Si5", "fit": 1}, "method": "One abrupt interface between two stoichiometric slabs in vacuum, at 0 K, with the film strained to the substrate. Indices are on the axes of each space group's standard setting. Each crystal was relaxed beforehand in r²SCAN+rVV10 in VASP. The learned potential PET-MAD ranked its faces and endings, and with D3 chose the arrangement, and but for magnetic metals and some other magnets set the film's thinning and inner displacements and each slab's far face, which DFT holds as they are. r²SCAN+rVV10 in our DFT code (PAW, 480 eV, dipole correction) relaxed up to 6 Å on each side of the interface, and the same atoms of each slab alone, for up to three pairs of endings. The values are those of the pair with the highest work of separation less the cost of its two cuts, which is the potential's less what the bare slabs gain in DFT.", "check_against_measurements": {"summary": "The works were compared with published values for 30 pairs. The 6 pairs of solid elements, whose values rest on estimated surface energies, were 0.27 J/m² off (root mean square), but the 24 of a metal on a carbide, nitride or boride, mostly measured as liquid drops and then raised by 28% (the median by which the solid metals' calculated surface energies exceed their liquids' measured surface tensions), were 1.3 J/m² too high on average, and their differences hardly beat predicting none (1.15 against 1.26 J/m²). The work functions of 41 faces, nearly all of elements, were 0.31 eV off, and 0.11 eV too low on average. Works between other compounds, and the distance, are unchecked. About a fifth of the library was added after this comparison: most of its magnets, ordered alloys and semimetals, every crystal of over 24 atoms, and those with Pr, Nd or a noble gas.", "properties": {"work of separation": {"bar": "missed, with an error in a change of 1.18 J/m², against a bar of 0.45 and 1.44 for predicting no change", "least_change_taken_as_resolved": "1.45 J/m²"}, "contact potential": {"bar": "missed, with an error in a change of 0.41 eV, against a bar of 0.30 and 0.82 for predicting no change", "least_change_taken_as_resolved": "0.45 eV"}}}, "warnings": ["Nothing tests how far the two crystals would react in time, or whether this interface could be grown. Other faces, endings or oxygen contents can give very different values."], "substrate": {"formula": "TiTe2", "space_group": "P-3m1", "lattice_lengths_A": [3.782, 3.782, 6.66], "face": "(0001)", "cells_in_the_ending": 1, "outer_planes_before_relaxing": "Te, Ti at 1.7 Å", "on_the_relaxed_bare_face": "each element's outermost atom lies at a depth of 0.0 Å for Te and 1.7 Å for Ti", "bare_work_function_eV": 5.03}, "film": {"formula": "Pt6Si5", "space_group": "P2_1/m", "lattice_lengths_A": [6.174, 3.518, 15.455], "face": "(001)", "cells_in_the_ending": 1, "outer_planes_before_relaxing": "PtSi, Pt at 0.4 Å, Pt at 2.0 Å, PtSi at 2.3 Å", "on_the_relaxed_bare_face": "each element's outermost atom lies at a depth of 0.0 Å for Pt and 0.2 Å for Si", "note": "The lattice lengths are the unstrained crystal's, and the bare levels the strained film's.", "bare_work_function_eV": 5.19}, "fit": "8 cells of Pt₆Si₅(001) on 13 of TiTe₂(0001), with [1-10] along [7-5-20], in 161.1 Å² and 254 atoms; the film is strained by −3.1% and −4.4% in the plane and +3.5% along its normal", "values": {"work_of_separation_J_per_m2": 0.9, "shortest_distance_across_A": 2.63, "contact_potential_eV": 0.16}, "standard_errors": {}, "definitions": {"work_of_separation_J_per_m2": "The energy to part the interface into two relaxed slabs, with the film still strained.", "shortest_distance_across_A": "The shortest distance between an atom of the substrate and one of the film.", "contact_potential_eV": "The film's work function less the substrate's, on the bare faces that join."}, "search": ["the learned potential PET-MAD, with D3's dispersion, relaxed 96 placings of 3 pairs of endings, and has a work of separation of 1.06 J/m² for this one", "TiTe₂ ends, before relaxing and in one cell of its face, in Te, Ti at 1.7 Å", "Pt₆Si₅ ends, before relaxing and in one cell of its face, in PtSi, Pt at 0.4 Å, Pt at 2.0 Å, PtSi at 2.3 Å"], "other_endings": ["in the same DFT with Pt₆Si₅ ending in Pt, PtSi at 0.4 Å, Si at 1.7 Å, PtSi at 2.6 Å, which ranks 0.05 J/m² behind: contact potential +0.10 eV and work of separation 0.95 J/m², with a bare work function of 5.12 eV for Pt₆Si₅ and Si–Te nearest across (its joined cell's furthest atom, of Si, moved 0.78 Å)", "in the same DFT with Pt₆Si₅ ending in Si, PtSi at 0.8 Å, Pt₂ at 2.5 Å, which ranks 0.56 J/m² behind: contact potential −0.04 eV and work of separation 0.47 J/m², with a bare work function of 4.99 eV for Pt₆Si₅ and Si–Te nearest across (its joined cell's furthest atom, of Pt, moved 0.73 Å)"], "bonding": "shortest distance across 2.63 Å (Pt–Te, the film's atom first); contacts within 1.17 times their covalent radii and 0.7 Å of both atoms' shortest: Pt–Te 7.5 per nm² at 2.63–3.01 Å, Si–Te 1.9 per nm² at 2.67–2.88 Å, Pt–Ti 0.6 per nm² at 3.11 Å", "structure": {"cell_A": [[-3.782, 13.102, 0.0], [-9.456, -9.827, 0.0], [0.0, 0.0, 40.32]], "symbols": "Te Ti Te Te Ti Te Te Ti Te Te Ti Te Te Ti Te Te Ti Te Te Ti Te Te Ti Te Te Ti Te Te Ti Te Te Ti Te Te Ti Te Te Ti Te Te Ti Te Te Ti Te Te Ti Te Te Ti Te Te Ti Te Te Ti Te Te Ti Te Te Ti Te Te Ti Te Te Ti Te Te Ti Te Te Ti Te Te Ti Te Si Pt Si Pt Pt Si Si Pt Pt Si Si Pt Pt Si Pt Si Pt Si Pt Pt Si Pt Si Pt Si Pt Pt Si Si Pt Pt Si Si Pt Pt Si Pt Si Pt Si Pt Pt Si Pt Si Pt Si Pt Pt Si Si Pt Pt Si Si Pt Pt Si Pt Si Pt Si Pt Pt Si Pt Si Pt Si Pt Pt Si Si Pt Pt Si Si Pt Pt Si Pt Si Pt Si Pt Pt Si Pt Si Pt Si Pt Pt Si Si Pt Pt Si Si Pt Pt Si Pt Si Pt Si Pt Pt Si Pt Si Pt Si Pt Pt Si Si Pt Pt Si Si Pt Pt Si Pt Si Pt Si Pt Pt Si Pt Si Pt Si Pt Pt Si Si Pt Pt Si Si Pt Pt Si Pt Si Pt Si Pt Pt Si Pt Si Pt Si Pt Pt Si Si Pt Pt Si Si Pt Pt Si Pt Si Pt Si Pt Pt Si Pt", "substrate_atoms": 78, "positions_from_the_learned_potential_A": [[-5.68, -5.46, 6.68], [-7.58, -6.56, 8.39], [-7.57, -4.37, 10.1], [-5.64, -5.45, 13.19], [-7.49, -6.54, 14.88], [-7.42, -4.42, 16.64], [-7.57, -2.19, 6.68], [-9.47, -3.29, 8.39], [-9.46, -1.09, 10.1], [-7.61, -2.23, 13.25], [-9.44, -3.33, 15.01], [-9.55, -1.13, 16.59], [-9.46, 1.09, 6.68], [-11.36, -0.01, 8.39], [-11.35, 2.18, 10.1], [-9.48, 1.07, 13.27], [-11.43, 0.02, 14.94], [-11.46, 2.19, 16.67], [-3.79, -2.19, 6.68], [-5.68, -3.29, 8.39], [-5.68, -1.09, 10.1], [-3.79, -2.12, 13.2], [-5.65, -3.26, 14.88], [-5.71, -1.11, 16.63], [-5.68, 1.09, 6.68], [-7.58, -0.01, 8.39], [-7.57, 2.18, 10.1], [-5.71, 1.15, 13.28], [-7.56, -0.06, 14.91], [-7.7, 2.02, 16.66], [-7.57, 4.36, 6.68], [-9.47, 3.26, 8.39], [-9.46, 5.46, 10.1], [-7.54, 4.32, 13.34], [-9.5, 3.24, 14.99], [-9.45, 5.41, 16.68], [-1.9, 1.09, 6.68], [-3.79, -0.01, 8.39], [-3.79, 2.18, 10.1], [-1.92, 1.18, 13.28], [-3.84, 0.04, 14.92], [-3.7, 2.16, 16.8], [-3.79, 4.36, 6.68], [-5.68, 3.26, 8.39], [-5.68, 5.46, 10.1], [-3.8, 4.38, 13.37], [-5.65, 3.25, 15.09], [-5.7, 5.61, 16.58], [-5.68, 7.64, 6.68], [-7.58, 6.54, 8.39], [-7.57, 8.73, 10.1], [-5.65, 7.58, 13.3], [-7.66, 6.54, 14.93], [-7.54, 8.82, 16.61], [-11.35, 4.36, 6.68], [-3.79, 13.09, 8.39], [-9.46, -7.64, 10.1], [-11.29, 4.36, 13.2], [-13.2, 3.31, 14.83], [-9.34, -7.65, 16.57], [-9.46, -5.46, 6.68], [-1.9, 3.26, 8.39], [-1.9, 5.46, 10.1], [-9.46, -5.47, 13.29], [-1.9, 3.34, 15.04], [-1.85, 5.43, 16.86], [-11.35, -2.19, 6.68], [-3.79, 6.54, 8.39], [-3.79, 8.73, 10.1], [-11.32, -2.21, 13.28], [-3.66, 6.6, 15.02], [-3.86, 8.85, 16.68], [-3.79, 10.91, 6.68], [-5.68, 9.81, 8.39], [-1.9, -1.09, 10.1], [-3.78, 10.93, 13.18], [-5.69, 9.83, 14.85], [-1.86, -1.03, 16.47], [-9.91, -1.81, 33.64], [-9.9, -4.18, 33.06], [-11.64, -0.15, 33.1], [-9.82, -1.89, 31.24], [-3.19, 8.29, 31.28], [-9.98, -4.1, 30.41], [-10.98, -0.78, 29.51], [-9.34, -2.33, 28.51], [-3.67, 8.75, 28.43], [-11.51, -2.62, 27.46], [-8.22, -3.44, 26.56], [-9.86, -1.87, 25.74], [-3.19, 8.28, 25.61], [-10.85, -3.26, 23.99], [-8.39, -3.31, 24.02], [-3.2, 8.4, 23.16], [-11.09, -2.56, 21.75], [-8.8, -2.66, 20.71], [-11.87, 0.16, 21.35], [-10.24, -4.08, 19.45], [-2.93, 8.02, 19.41], [-10.13, -1.26, 19.15], [-2.82, 5.56, 33.64], [-2.81, 3.19, 33.06], [-4.54, 7.22, 33.1], [-2.73, 5.48, 31.24], [-5.55, 5.83, 31.28], [-2.88, 3.27, 30.41], [-3.89, 6.59, 29.51], [-2.25, 5.04, 28.51], [-6.04, 6.29, 28.43], [-4.42, 4.75, 27.46], [-10.58, -5.89, 26.56], [-2.77, 5.5, 25.74], [-5.55, 5.82, 25.61], [-3.86, 4.18, 23.98], [-1.35, 4.06, 24.01], [-5.74, 6.01, 23.13], [-4.52, 4.63, 21.71], [-2.27, 5.06, 21.31], [-4.48, 7.42, 21.43], [-3.15, 3.0, 19.74], [-5.78, 5.45, 19.52], [-3.5, 5.73, 19.24], [-11.8, 4.74, 33.64], [-11.79, 2.37, 33.06], [-9.74, -6.7, 33.1], [-11.71, 4.66, 31.24], [-1.3, 1.74, 31.28], [-11.87, 2.45, 30.41], [-9.09, -7.33, 29.51], [-11.23, 4.22, 28.51], [-1.78, 2.19, 28.43], [-9.62, -9.17, 27.46], [-10.11, 3.12, 26.56], [-11.75, 4.68, 25.74], [-1.3, 1.72, 25.61], [-12.77, 3.31, 23.94], [-10.32, 3.24, 24.04], [-1.35, 1.83, 23.15], [-9.36, -9.14, 21.67], [-10.94, 3.83, 20.58], [-10.16, -6.43, 21.3], [-12.31, 2.32, 19.31], [-1.47, 1.39, 19.46], [-8.68, -7.92, 19.12], [-5.18, 3.1, 33.64], [-5.17, 0.73, 33.06], [-6.91, 4.77, 33.1], [-5.09, 3.02, 31.24], [-7.92, 3.37, 31.28], [-5.25, 0.81, 30.41], [-6.25, 4.14, 29.51], [-4.62, 2.58, 28.51], [-8.4, 3.83, 28.43], [-6.79, 2.3, 27.46], [-3.49, 1.48, 26.56], [-5.13, 3.04, 25.74], [-7.92, 3.36, 25.61], [-6.23, 1.78, 24.02], [-3.66, 1.63, 23.97], [-8.14, 3.61, 23.19], [-6.71, 2.44, 21.78], [-4.4, 2.31, 21.68], [-7.34, 5.14, 21.44], [-5.36, 1.05, 19.79], [-7.68, 3.71, 19.52], [-5.69, 3.43, 18.19], [-4.71, 12.11, 33.64], [-4.7, 9.74, 33.06], [-2.65, 0.67, 33.1], [-4.62, 12.03, 31.24], [-3.66, -0.72, 31.28], [-4.78, 9.82, 30.41], [-2.0, 0.04, 29.51], [-4.14, 11.59, 28.51], [-4.15, -0.26, 28.43], [-2.53, -1.8, 27.46], [-12.47, 0.66, 26.56], [-4.66, 12.05, 25.74], [-3.66, -0.73, 25.61], [-5.66, 10.63, 23.94], [-3.2, 10.64, 24.02], [-3.7, -0.7, 23.22], [-2.55, -2.06, 21.68], [-4.12, 11.52, 21.3], [-2.74, 0.73, 21.47], [-4.55, 9.72, 19.53], [-4.24, -0.87, 19.16], [-1.91, -0.89, 19.07], [-7.55, 0.64, 33.64], [-7.54, -1.73, 33.06], [-9.27, 2.31, 33.1], [-7.45, 0.56, 31.24], [-10.28, 0.92, 31.28], [-7.61, -1.65, 30.41], [-8.62, 1.68, 29.51], [-6.98, 0.12, 28.51], [-10.76, 1.38, 28.43], [-9.15, -0.16, 27.46], [-5.86, -0.98, 26.56], [-7.5, 0.59, 25.74], [-10.28, 0.91, 25.61], [-8.51, -0.83, 24.01], [-6.02, -0.75, 24.0], [-10.43, 0.97, 23.17], [-9.16, -0.47, 21.79], [-6.94, 0.15, 21.7], [-9.45, 2.36, 21.52], [-7.36, -1.13, 19.61], [-10.36, 1.05, 19.55], [-8.12, 1.49, 19.24], [-7.07, 9.65, 33.64], [-7.06, 7.28, 33.06], [-5.02, -1.79, 33.1], [-6.98, 9.57, 31.24], [-6.03, -3.18, 31.28], [-7.14, 7.36, 30.41], [-4.36, -2.42, 29.51], [-6.51, 9.13, 28.51], [-6.51, -2.72, 28.43], [-4.89, -4.26, 27.46], [-5.38, 8.03, 26.56], [-7.02, 9.6, 25.74], [-6.02, -3.19, 25.61], [-8.02, 8.26, 23.97], [-5.5, 8.18, 24.03], [-6.12, -2.99, 23.19], [-4.62, -4.1, 21.76], [-6.19, 8.8, 20.92], [-5.21, -1.34, 21.42], [-7.32, 7.22, 19.58], [-6.0, -2.98, 19.7], [-3.71, -3.2, 19.07], [-9.44, 7.19, 33.64], [-9.43, 4.82, 33.06], [-7.38, -4.24, 33.1], [-9.34, 7.11, 31.24], [-8.39, -5.63, 31.28], [-9.5, 4.9, 30.41], [-6.73, -4.87, 29.51], [-8.87, 6.67, 28.51], [-8.87, -5.18, 28.43], [-7.26, -6.71, 27.46], [-7.75, 5.57, 26.56], [-9.39, 7.14, 25.74], [-8.39, -5.65, 25.61], [-10.41, 5.73, 23.95], [-7.92, 5.8, 24.06], [-8.6, -5.61, 23.15], [-7.4, -7.08, 21.73], [-9.04, 6.8, 21.26], [-7.4, -4.27, 21.57], [-9.49, 5.25, 19.37], [-8.53, -5.61, 19.55], [-6.31, -5.15, 19.08]], "relaxed_positions_A": [[-5.68, -5.46, 6.68], [-7.58, -6.56, 8.39], [-7.57, -4.37, 10.1], [-5.56, -5.5, 13.26], [-7.38, -6.59, 14.93], [-7.37, -4.45, 16.67], [-7.57, -2.19, 6.68], [-9.47, -3.29, 8.39], [-9.46, -1.09, 10.1], [-7.5, -2.25, 13.28], [-9.34, -3.36, 14.97], [-9.45, -1.19, 16.61], [-9.46, 1.09, 6.68], [-11.36, -0.01, 8.39], [-11.35, 2.18, 10.1], [-9.38, 1.08, 13.31], [-11.3, 0.03, 14.9], [-11.41, 2.15, 16.71], [-3.79, -2.19, 6.68], [-5.68, -3.29, 8.39], [-5.68, -1.09, 10.1], [-3.74, -2.17, 13.23], [-5.56, -3.31, 14.91], [-5.6, -1.13, 16.59], [-5.68, 1.09, 6.68], [-7.58, -0.01, 8.39], [-7.57, 2.18, 10.1], [-5.65, 1.11, 13.29], [-7.49, -0.08, 14.94], [-7.63, 1.98, 16.72], [-7.57, 4.36, 6.68], [-9.47, 3.26, 8.39], [-9.46, 5.46, 10.1], [-7.49, 4.29, 13.4], [-9.45, 3.23, 15.02], [-9.38, 5.36, 16.79], [-1.9, 1.09, 6.68], [-3.79, -0.01, 8.39], [-3.79, 2.18, 10.1], [-1.84, 1.14, 13.3], [-3.73, 0.01, 14.91], [-3.61, 2.12, 16.73], [-3.79, 4.36, 6.68], [-5.68, 3.26, 8.39], [-5.68, 5.46, 10.1], [-3.73, 4.31, 13.35], [-5.58, 3.21, 15.07], [-5.58, 5.56, 16.62], [-5.68, 7.64, 6.68], [-7.58, 6.54, 8.39], [-7.57, 8.73, 10.1], [-5.59, 7.56, 13.4], [-7.59, 6.48, 15.01], [-7.46, 8.79, 16.7], [-11.35, 4.36, 6.68], [-3.79, 13.09, 8.39], [-9.46, -7.64, 10.1], [-11.25, 4.33, 13.27], [-13.18, 3.26, 14.86], [-9.27, -7.7, 16.57], [-9.46, -5.46, 6.68], [-1.9, 3.26, 8.39], [-1.9, 5.46, 10.1], [-9.34, -5.52, 13.31], [-1.77, 3.34, 15.02], [-1.73, 5.42, 16.82], [-11.35, -2.19, 6.68], [-3.79, 6.54, 8.39], [-3.79, 8.73, 10.1], [-11.23, -2.23, 13.3], [-3.57, 6.48, 14.97], [-3.74, 8.75, 16.55], [-3.79, 10.91, 6.68], [-5.68, 9.81, 8.39], [-1.9, -1.09, 10.1], [-3.74, 10.88, 13.23], [-5.68, 9.84, 14.9], [-1.8, -1.06, 16.57], [-10.03, -1.77, 33.65], [-10.02, -4.15, 33.07], [-11.76, -0.11, 33.11], [-9.94, -1.85, 31.25], [-3.31, 8.33, 31.3], [-10.1, -4.07, 30.42], [-11.1, -0.74, 29.52], [-9.47, -2.29, 28.52], [-3.8, 8.79, 28.44], [-11.64, -2.58, 27.47], [-8.34, -3.4, 26.57], [-9.98, -1.83, 25.75], [-3.31, 8.32, 25.62], [-10.93, -3.23, 23.98], [-8.48, -3.29, 24.06], [-3.33, 8.41, 23.18], [-11.32, -2.57, 21.75], [-9.1, -2.57, 20.79], [-11.85, 0.12, 21.26], [-10.31, -4.16, 19.5], [-3.17, 8.34, 19.12], [-10.29, -1.24, 19.11], [-2.94, 5.6, 33.65], [-2.93, 3.22, 33.07], [-4.67, 7.26, 33.11], [-2.85, 5.52, 31.25], [-5.68, 5.87, 31.3], [-3.01, 3.3, 30.42], [-4.01, 6.63, 29.52], [-2.38, 5.08, 28.52], [-6.16, 6.33, 28.44], [-4.54, 4.79, 27.47], [-10.71, -5.85, 26.57], [-2.89, 5.54, 25.75], [-5.68, 5.86, 25.62], [-3.97, 4.21, 24.05], [-1.45, 4.09, 23.99], [-5.81, 6.04, 23.2], [-4.54, 4.71, 21.81], [-2.26, 5.0, 21.57], [-4.73, 7.47, 21.48], [-3.14, 3.3, 19.83], [-5.71, 5.36, 19.49], [-3.52, 6.08, 19.5], [-11.92, 4.78, 33.65], [-11.92, 2.41, 33.07], [-9.87, -6.66, 33.11], [-11.83, 4.7, 31.25], [-1.42, 1.77, 31.3], [-11.99, 2.49, 30.42], [-9.21, -7.29, 29.52], [-11.36, 4.26, 28.52], [-1.91, 2.23, 28.44], [-9.75, -9.13, 27.47], [-10.23, 3.15, 26.57], [-11.87, 4.72, 25.75], [-1.42, 1.76, 25.62], [-12.85, 3.34, 23.96], [-10.4, 3.26, 24.06], [-1.46, 1.83, 23.16], [-9.48, -9.17, 21.69], [-11.08, 3.93, 20.65], [-10.14, -6.45, 21.31], [-12.37, 2.32, 19.41], [-1.61, 1.62, 19.41], [-8.77, -7.9, 19.15], [-5.31, 3.14, 33.65], [-5.3, 0.77, 33.07], [-7.03, 4.8, 33.11], [-5.21, 3.06, 31.25], [-8.04, 3.41, 31.3], [-5.37, 0.85, 30.42], [-6.38, 4.17, 29.52], [-4.74, 2.62, 28.52], [-8.52, 3.87, 28.44], [-6.91, 2.33, 27.47], [-3.61, 1.52, 26.57], [-5.25, 3.08, 25.75], [-8.04, 3.4, 25.62], [-6.31, 1.75, 24.05], [-3.76, 1.68, 23.97], [-8.21, 3.57, 23.21], [-6.83, 2.33, 21.8], [-4.53, 2.4, 21.65], [-7.26, 5.03, 21.47], [-5.42, 0.97, 19.85], [-7.48, 3.55, 19.56], [-5.54, 3.31, 18.18], [-4.83, 12.15, 33.65], [-4.82, 9.78, 33.07], [-2.78, 0.71, 33.11], [-4.74, 12.07, 31.25], [-3.79, -0.68, 31.3], [-4.9, 9.86, 30.42], [-2.12, 0.08, 29.52], [-4.27, 11.63, 28.52], [-4.27, -0.22, 28.44], [-2.65, -1.76, 27.47], [-12.6, 0.7, 26.57], [-4.78, 12.09, 25.75], [-3.78, -0.69, 25.62], [-5.82, 10.72, 23.99], [-3.31, 10.66, 23.97], [-3.86, -0.61, 23.2], [-2.57, -1.89, 21.73], [-4.07, 11.48, 21.65], [-2.85, 0.85, 21.41], [-4.73, 9.88, 19.81], [-4.3, -0.9, 19.08], [-1.99, -0.65, 19.16], [-7.67, 0.68, 33.65], [-7.66, -1.69, 33.07], [-9.4, 2.35, 33.11], [-7.58, 0.6, 31.25], [-10.41, 0.96, 31.3], [-7.74, -1.61, 30.42], [-8.74, 1.72, 29.52], [-7.1, 0.16, 28.52], [-10.89, 1.42, 28.44], [-9.27, -0.12, 27.47], [-5.98, -0.94, 26.57], [-7.62, 0.63, 25.75], [-10.4, 0.94, 25.62], [-8.63, -0.81, 24.02], [-6.12, -0.77, 24.02], [-10.5, 1.01, 23.19], [-9.21, -0.38, 21.8], [-6.96, 0.05, 21.76], [-9.59, 2.42, 21.48], [-7.5, -1.28, 19.69], [-10.44, 1.05, 19.46], [-8.18, 1.39, 19.3], [-7.2, 9.69, 33.65], [-7.19, 7.32, 33.07], [-5.14, -1.75, 33.11], [-7.1, 9.61, 31.25], [-6.15, -3.14, 31.3], [-7.26, 7.4, 30.42], [-4.49, -2.38, 29.52], [-6.63, 9.17, 28.52], [-6.63, -2.68, 28.44], [-5.02, -4.22, 27.47], [-5.51, 8.07, 26.57], [-7.15, 9.64, 25.75], [-6.15, -3.15, 25.62], [-8.16, 8.3, 23.99], [-5.63, 8.26, 24.02], [-6.27, -3.0, 23.17], [-4.89, -4.23, 21.73], [-6.41, 8.95, 21.27], [-5.28, -1.45, 21.36], [-7.21, 7.18, 19.78], [-6.03, -3.03, 19.48], [-3.71, -3.22, 19.16], [-9.56, 7.23, 33.65], [-9.55, 4.86, 33.07], [-7.5, -4.2, 33.11], [-9.47, 7.15, 31.25], [-8.51, -5.6, 31.3], [-9.63, 4.94, 30.42], [-6.85, -4.83, 29.52], [-8.99, 6.71, 28.52], [-9.0, -5.14, 28.44], [-7.38, -6.67, 27.47], [-7.87, 5.61, 26.57], [-9.51, 7.18, 25.75], [-8.51, -5.61, 25.62], [-10.52, 5.73, 23.95], [-8.04, 5.82, 24.02], [-8.67, -5.6, 23.19], [-7.42, -6.99, 21.71], [-8.96, 6.59, 21.51], [-7.68, -4.19, 21.54], [-9.33, 5.08, 19.49], [-8.56, -5.61, 19.46], [-6.3, -5.31, 19.35]], "largest_force_eV_per_A": 0.065}, "run_times": ["structure search with the learned potential PET-MAD and D3 (254 atoms): 737 s on 16 vCPUs (AMD EPYC).", "r²SCAN+rVV10 relaxation of a slab in our DFT code, 7 runs (78 to 254 atoms): 152 to 3,367 s each on 16 vCPUs (Intel Xeon).", "r²SCAN+rVV10 single point of a slab in our DFT code, 6 runs (176 to 254 atoms): 187 to 1,053 s each on 60 vCPUs (AMD EPYC, Intel Xeon).", "r²SCAN+rVV10 single point of a slab in our DFT code (78 atoms): 146 s on 16 vCPUs (Intel Xeon)."]}